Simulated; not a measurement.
{"property": "core-level binding energies and their shifts (XPS)", "surface": "amorphous Ta₂O₅ with 4.7 OH per nm²", "species": "What this step leaves on the surface.", "notation": "A star marks what is bound to the surface. The atoms before a grafted atom count the surface's hydrogens that its ligands have taken, and it may be bonded to more. NMe₂ is dimethylamido.", "molecules": ["Zr(NMe₂)₄, tetrakis(dimethylamido)zirconium (TDMAZ)", "H₂O, water", "HNMe₂, dimethylamine"], "structure_from": "r²SCAN+rVV10 in our DFT code relaxed it, after a search with a learned potential. Nothing here shows that the step occurs, and the product may have lower forms.", "series": ["Core levels after a step on several surfaces: first Zr(NMe₂)₄ binds at X–H and loses NMe₂ as HNMe₂; and in this step H₂O replaces the grafted group's NMe₂ with OH, releasing HNMe₂, changing the surface", "Core levels after a step on amorphous Ta₂O₅ with 4.7 OH per nm²: first M(NMe₂)₄ binds at O–H and loses NMe₂ as HNMe₂; and in this step H₂O replaces the grafted group's NMe₂ with OH, releasing HNMe₂, changing the central atom M", "Core levels after a step on amorphous Ta₂O₅ with 4.7 OH per nm²: first ZrL₄ binds at O–H and loses L as HL; and in this step H₂O replaces the grafted group's L with OH, releasing HL, changing the ligand L", "Core levels after a step on amorphous Ta₂O₅ with 4.7 OH per nm²: first a precursor of Zr binds at O–H and loses NMe₂ as HNMe₂; and in this step H₂O replaces the grafted group's NMe₂ with OH, releasing HNMe₂, changing the rest of the precursor"], "slab": "The slab was cut from a glass that the learned potential PET-MAD-S 1.6 quenched from the melt, and that r²SCAN+rVV10 relaxed to zero stress. Its lower part is held, and carries three split water molecules. That potential placed the water, and annealed the slab, and r²SCAN+rVV10 then chose among several forms. Here its cell has 67 O, 24 Ta, 24 H, Zr, 4 C and 2 N in all, on 1.27 nm², which makes 0.79 of the added species per nm². This is one patch of 1.3 nm² of one glass, whose sites differ from each other and from other patches'. The clean face is metastable, as a rearranged form of a slab of 102 atoms lies about 1.0 eV lower in r²SCAN+rVV10.", "definition": "A binding energy is the energy that takes one electron out of that atom's core shell, with the other electrons relaxed and the nuclei held, as in the main line of an X-ray photoelectron spectrum (XPS). It counts from the clean face's vacuum level, with the substrate's own lines held where they are on the clean face, as spectra are aligned in practice. A measured spectrum counts from the sample's Fermi level, and so lies several eV lower, so it's the distances between the lines here, the substrate's included, that compare with one. A shift is this line less the other, so that a positive one is a higher binding energy. Its initial-state part is the change in the depth of the shell's Kohn–Sham level without a hole, and its final-state part is the rest, which is negative where the hole is better screened. Satellites, multiplets and vibrations are left out.", "method": "Plane-wave PAW DFT in VASP 6.6.1, in r²SCAN, HSE06 and PBEsol, all on that one structure, with a cutoff of 450 eV, real-space projectors, Gaussian smearing of 0.05 eV, the Γ point, and the Coulomb kernel cut off across the vacuum. The PAW files are O, Ta_pv, H, Zr_sv, C and N_GW. Each energy is the difference of two self-consistent total energies, with and without the hole (ΔSCF). The hole is spherical and has no spin, and the rest of the core is frozen. The runs have no spin. The electron leaves the slab. Our own classical correction turns the thin slab, with a hole in every cell, into a thick solid with one hole. It treats the hole as a charge in a layered dielectric (after Komsa and Pasquarello, Phys. Rev. Lett. 110, 095505, 2013), whose permittivity is the slab's own answer to a field in r²SCAN. With a hole the bands' fillings are held, with few or no empty bands, so VASP's warnings of too few bands and of their order are expected. The energy is minimised until a step gains under 3 meV, or for at most 16 steps (twice, if those still gain over 30), in PBEsol from the ground state's orbitals, and then in each other functional from the last one's. That aims at the state which grows out of the ground state, though where the hole pulls an empty level down, electrons can drift into it. Charges are Bader's, from critic2, and count the hole's own. They're only a rough guide to a shift, since a hole makes its atom's basin swell, and the border between two atoms of one element moves easily. So a species' gain of Bader electrons overstates what the hole draws from the slab, most of all where its atom is bonded to the surface. A bond here is a distance within about 0.4 Å of the sum of two covalent radii.", "scale": "The calculation gives only differences, so each functional is made to match one measured line of each element, which no shift depends on: Zr 3d5/2 at 178.8 eV from the Fermi level in zirconium (as given by the X-Ray Data Booklet), with HSE06 made to match r²SCAN on ZrCl4 gas instead; O 1s at 539.9 eV in H2O gas (as given by Ozaki et al., 2016); N 1s at 405.52 eV in NH3 gas (as given by Jana and Herbert, 2023); C 1s at 290.84 eV in CH4 gas (as given by Wang and Chong, 2025); Ta 4f7/2 at 21.6 eV from the Fermi level in tantalum (as given by the X-Ray Data Booklet), with HSE06 made to match r²SCAN on TaCl5 gas instead. ", "known_errors": "Our lab check was on OH, water and small molecules on oxides, half of them on TiO₂. r²SCAN missed 14 measured shifts between two lines of one element in one sample by 0.30 eV on average, or 11% of their mean size (HSE06 by 0.31 eV and PBEsol by 0.29 eV), and by 1.1 at most, and had the right sign in 14 of the 14 of 0.2 eV or more. It missed 4 distances between lines of unlike elements by 0.34 eV on average, or 0.16% (HSE06 by 0.26 eV and PBEsol by 0.53 eV), and by 0.5 at most. That met our own marks. It had no case like this one, with such a species on this sort of substrate, so these values' errors may be larger. A transition metal's own line in a compound is less sure: r²SCAN missed 6 measured shifts of Ti, Cr, Fe and Co between gases by 0.45 eV on average, or 18% (HSE06 by 0.30 eV). The scale of Zr and Ta is set in a metallic crystal, and carries over to other materials less well. On such scales r²SCAN's binding energies of gases were off from measurements by -0.1 to +0.1 eV for Sn, -1.2 to -0.3 eV for Ti, -1.1 to -0.3 eV for Cr, +0.3 to +0.4 eV for Fe and +0.2 to +0.9 eV for Co (at most 0.3%), and no other element was tested. A distance between such a line and another element's has that error too, and shifts between like compounds should be surer. On the molecules by which we chose the PAW files, r²SCAN's shifts differed on average from those of all-electron PySCF, whose whole core relaxes, by 0.05 eV for Zr (2%; 4 molecules; 0.05 eV in the final-state part alone), 0.03 eV for O (2%; 8 molecules; 0.05 eV in the final-state part alone), 0.04 eV for N (1%; 8 molecules; 0.02 eV in the final-state part alone), 0.05 eV for C (1%; 10 molecules; 0.03 eV in the final-state part alone) and 0.19 eV for Ta (6%; 3 molecules; 0.07 eV in the final-state part alone). In tests on a few insulators and semiconductors, a line moved by 0.03 eV on average and 0.16 at most with the holes twice as far apart, at the same coverage (21 holes, in PBEsol); by 0.03 eV on average and 0.10 at most with a thicker slab (9 holes, in PBEsol); by 0.01 eV on average and 0.08 at most with a finer k-mesh (15 holes, in PBEsol); by 0.03 eV on average and 0.13 at most with a cutoff of 600 eV and exact projectors (9 holes, in r²SCAN). Between our thin slabs of one compound, the distance of the substrate's own lines from each other varies by up to about 0.4 eV (0.7 in SrTiO₃). No shift of a surface species from a free molecule was checked against measurements, and such a one also has the error of the face's vacuum level. The lines are for this coverage, and include the field of the species in the other cells. In three PBEsol tests outside metals, a quarter of the coverage moved a line by 0.14 to 0.37 eV, or 14 to 27% of the species' change to the vacuum level. A line also depends on its structure: bonds 0.02 Å shorter moved one molecule's Hf 4f by 0.22 eV.", "doubts_on_the_structure": ["Each line's atom is described by its bonds in the structure that was used."], "substrate": {"about": "Its own lines are of a hole on one atom near the clean slab's middle, which is only 6 Å under its outermost atoms, moved by their initial-state shifts to the mean of that element's atoms there.", "binding_energy_eV": {"Ta 4f7/2": {"r²SCAN": 31.09, "HSE06": 31.19, "PBEsol": 30.48}, "O 1s": {"r²SCAN": 535.23, "HSE06": 535.32, "PBEsol": 535.34}}, "standard_deviation_of_those_atoms'_levels_in_r²SCAN_eV": {"Ta": 0.24, "O": 0.39}, "electronic_permittivity_in_the_slab's_middle_in_r²SCAN": 4.7, "change_of_the_vacuum_level_from_the_clean_face's_in_r²SCAN_eV": -0.25}, "lines": [{"line": "Zr 3d5/2", "atom": "Zr1", "which_is": "Zr in C4H14N2OZr, bonded to O and 2 N, and to 3 O of the surface", "atoms_like_it_with_itself": 1, "bond_lengths_ang": {"O": [1.95], "N": [2.06, 2.35], "surface O": [2.11, 2.18, 2.36]}, "height_over_the_clean_face's_outermost_heavy_atom_ang": -0.4, "binding_energy_eV": {"r²SCAN": 186.48, "HSE06": 186.53, "PBEsol": 186.12}, "shifts": [{"from": "free Zr(NMe2)4's Zr bonded to 4 N", "eV": {"r²SCAN": 1.26, "HSE06": 1.31, "PBEsol": 1.18}, "initial-state_part_in_r²SCAN_eV": 1.87, "final-state_part_in_r²SCAN_eV": -0.61}], "in_r²SCAN": {"bader_charge_without_and_with_the_hole_e": [2.57, 2.58], "species'_gain_of_bader_electrons_with_the_hole": 0.37, "correction_for_the_hole's_images_already_included_eV": 2.76}}, {"line": "O 1s", "atom": "O2", "which_is": "O in C4H14N2OZr, bonded to H and Zr", "atoms_like_it_with_itself": 1, "bond_lengths_ang": {"H": [0.97], "Zr": [1.95]}, "hydrogen_bonds": ["accepted from O, 2.03 Å from the H", "donated to O, 1.90 Å from the H"], "height_over_the_clean_face's_outermost_heavy_atom_ang": -0.4, "binding_energy_eV": {"r²SCAN": 536.02, "HSE06": 536.0, "PBEsol": 536.04}, "shifts": [{"from": "the substrate's own line", "eV": {"r²SCAN": 0.79, "HSE06": 0.69, "PBEsol": 0.7}, "initial-state_part_in_r²SCAN_eV": -0.1, "final-state_part_in_r²SCAN_eV": 0.89}, {"from": "free H2O's O bonded to 2 H", "eV": {"r²SCAN": -3.88, "HSE06": -3.9, "PBEsol": -3.86}, "initial-state_part_in_r²SCAN_eV": -0.33, "final-state_part_in_r²SCAN_eV": -3.55}], "in_r²SCAN": {"bader_charge_without_and_with_the_hole_e": [-1.27, -0.8], "species'_gain_of_bader_electrons_with_the_hole": 0.2, "correction_for_the_hole's_images_already_included_eV": 2.68}}, {"line": "N 1s", "atom": "N3", "which_is": "N in C4H14N2OZr, bonded to H, 2 C and Zr", "atoms_like_it_with_itself": 1, "bond_lengths_ang": {"H": [1.03], "C": [1.48, 1.48], "Zr": [2.35]}, "hydrogen_bonds": ["donated to O, 2.00 Å from the H"], "height_over_the_clean_face's_outermost_heavy_atom_ang": 0.4, "binding_energy_eV": {"r²SCAN": 404.72, "HSE06": 404.84, "PBEsol": 404.76}, "shifts": [{"from": "free Zr(NMe2)4's N bonded to 2 C and Zr", "eV": {"r²SCAN": 1.88, "HSE06": 1.96, "PBEsol": 1.75}, "initial-state_part_in_r²SCAN_eV": 2.21, "final-state_part_in_r²SCAN_eV": -0.33}], "in_r²SCAN": {"bader_charge_without_and_with_the_hole_e": [-1.23, -1.23], "species'_gain_of_bader_electrons_with_the_hole": 0.15, "correction_for_the_hole's_images_already_included_eV": 2.81}}, {"line": "C 1s", "atom": "C4", "which_is": "C in C4H14N2OZr, bonded to 3 H and N", "atoms_like_it_with_itself": 4, "bond_lengths_ang": {"H": [1.09, 1.09, 1.09], "N": [1.48]}, "height_over_the_clean_face's_outermost_heavy_atom_ang": 0.2, "binding_energy_eV": {"r²SCAN": 290.59, "HSE06": 290.65, "PBEsol": 290.51}, "shifts": [{"from": "free Zr(NMe2)4's C bonded to 3 H and N (the mean of 8 such atoms, at 290.89 eV in r²SCAN, which lie from 290.81 to 290.98)", "eV": {"r²SCAN": -0.3, "HSE06": -0.27, "PBEsol": -0.35}, "initial-state_part_in_r²SCAN_eV": 0.5, "final-state_part_in_r²SCAN_eV": -0.8}], "in_r²SCAN": {"bader_charge_without_and_with_the_hole_e": [0.31, -0.8], "species'_gain_of_bader_electrons_with_the_hole": 0.09, "range_of_the_like_atoms'_initial-state_shifts_from_this_one_eV": [-0.02, 0.24], "correction_for_the_hole's_images_already_included_eV": 2.8}}, {"line": "N 1s", "atom": "N5", "which_is": "N in C4H14N2OZr, bonded to 2 C and Zr", "atoms_like_it_with_itself": 1, "bond_lengths_ang": {"C": [1.46, 1.46], "Zr": [2.06]}, "hydrogen_bonds": ["accepted from O, 1.96 Å from the H"], "height_over_the_clean_face's_outermost_heavy_atom_ang": 1.4, "binding_energy_eV": {"r²SCAN": 402.94, "HSE06": 403.0, "PBEsol": 403.12}, "shifts": [{"from": "free Zr(NMe2)4's N bonded to 2 C and Zr", "eV": {"r²SCAN": 0.1, "HSE06": 0.13, "PBEsol": 0.1}, "initial-state_part_in_r²SCAN_eV": 1.04, "final-state_part_in_r²SCAN_eV": -0.94}], "in_r²SCAN": {"bader_charge_without_and_with_the_hole_e": [-1.31, -1.22], "species'_gain_of_bader_electrons_with_the_hole": 0.2, "correction_for_the_hole's_images_already_included_eV": 2.91}}, {"line": "O 1s", "atom": "O6", "which_is": "surface O bonded to H and Ta, and to Zr of the species", "atoms_like_it_with_itself": 1, "bond_lengths_ang": {"H": [0.98], "Ta": [2.13], "species Zr": [2.18]}, "hydrogen_bonds": ["donated to O, 2.01 Å from the H"], "height_over_the_clean_face's_outermost_heavy_atom_ang": -1.1, "binding_energy_eV": {"r²SCAN": 536.34, "HSE06": 536.4, "PBEsol": 536.32}, "shifts": [{"from": "the substrate's own line", "eV": {"r²SCAN": 1.11, "HSE06": 1.08, "PBEsol": 0.98}, "initial-state_part_in_r²SCAN_eV": 0.24, "final-state_part_in_r²SCAN_eV": 0.87}], "in_r²SCAN": {"bader_charge_without_and_with_the_hole_e": [-1.33, -0.84], "correction_for_the_hole's_images_already_included_eV": 2.58}}, {"line": "O 1s", "atom": "O7", "which_is": "surface O bonded to Ta", "atoms_like_it_with_itself": 1, "bond_lengths_ang": {"Ta": [1.75]}, "hydrogen_bonds": ["accepted from N, 2.00 Å from the H"], "height_over_the_clean_face's_outermost_heavy_atom_ang": -0.4, "binding_energy_eV": {"r²SCAN": 534.37, "HSE06": 534.38, "PBEsol": 534.48}, "shifts": [{"from": "the substrate's own line", "eV": {"r²SCAN": -0.87, "HSE06": -0.93, "PBEsol": -0.86}, "initial-state_part_in_r²SCAN_eV": -0.89, "final-state_part_in_r²SCAN_eV": 0.02}], "in_r²SCAN": {"bader_charge_without_and_with_the_hole_e": [-1.02, -0.61], "correction_for_the_hole's_images_already_included_eV": 2.55}}, {"line": "O 1s", "atom": "O8", "which_is": "surface O bonded to 2 Ta, and to Zr of the species", "atoms_like_it_with_itself": 1, "bond_lengths_ang": {"Ta": [1.99, 2.16], "species Zr": [2.11]}, "height_over_the_clean_face's_outermost_heavy_atom_ang": -1.7, "binding_energy_eV": {"r²SCAN": 535.18, "HSE06": 535.25, "PBEsol": 535.25}, "shifts": [{"from": "the substrate's own line", "eV": {"r²SCAN": -0.06, "HSE06": -0.07, "PBEsol": -0.09}, "initial-state_part_in_r²SCAN_eV": -0.14, "final-state_part_in_r²SCAN_eV": 0.08}], "in_r²SCAN": {"bader_charge_without_and_with_the_hole_e": [-1.27, -0.79], "correction_for_the_hole's_images_already_included_eV": 2.54}}, {"line": "O 1s", "atom": "O9", "which_is": "surface O bonded to 2 Ta, and to Zr of the species", "atoms_like_it_with_itself": 1, "bond_lengths_ang": {"Ta": [1.83, 2.24], "species Zr": [2.36]}, "height_over_the_clean_face's_outermost_heavy_atom_ang": -2.6, "binding_energy_eV": {"r²SCAN": 535.61, "HSE06": 535.68, "PBEsol": 535.64}, "shifts": [{"from": "the substrate's own line", "eV": {"r²SCAN": 0.38, "HSE06": 0.36, "PBEsol": 0.3}, "initial-state_part_in_r²SCAN_eV": 0.32, "final-state_part_in_r²SCAN_eV": 0.06}], "in_r²SCAN": {"bader_charge_without_and_with_the_hole_e": [-1.22, -0.74], "correction_for_the_hole's_images_already_included_eV": 2.45}}], "agreement_of_the_functionals": {"shifts_whose_sign_they_agree_on": 9, "shifts_whose_sign_they_disagree_on": 0, "other_shifts_within_0.1_eV_of_zero_in_one_or_more": 1, "their_mean_span": "0.09 eV, or 8% of the shifts' mean size"}, "clean_face's_top_atoms'_binding_energies_in_r²SCAN_eV": ["O bonded to H and Ta, 1.2 Å deep: 535.55", "O bonded to H and Ta, 0.3 Å deep: 537.35", "O bonded to H and 2 Ta, 1.8 Å deep: 536.95", "O bonded to 2 Ta, 3.0 Å deep: 535.31", "O bonded to 3 Ta, 2.8 Å deep: 535.59"], "structure": {"about": "In Å, with z along the outward normal. The atoms with lines are numbered, and the rest of the species and the slab's nearest atoms follow.", "cell_ang": [[11.128, 0.0, 0.0], [-0.443, 11.412, 0.0], [0.0, 0.0, 26.0]], "atoms": ["Zr1 0.00 0.00 0.00", "O2 1.95 0.10 -0.06", "N3 0.20 -2.23 0.73", "C4 -0.94 -3.14 0.57", "N5 -0.42 0.94 1.78", "O6 -2.03 -0.38 -0.70", "O7 2.08 7.52 -0.06", "O8 -0.45 1.54 -1.37", "O9 0.05 -0.83 -2.21", "H 0.99 -2.63 0.21", "C -1.76 1.29 2.23", "C 0.57 1.22 2.82", "H -2.49 1.08 1.44", "H -1.83 2.35 2.49", "H -2.04 0.71 3.11", "H 1.58 0.98 2.46", "H 0.56 2.27 3.11", "H 0.38 0.62 3.72", "C 0.68 -2.23 2.13", "H 1.56 -1.59 2.22", "H -0.11 -1.86 2.79", "H 0.96 -3.25 2.43", "H -1.24 -3.19 -0.48", "H -0.68 -4.15 0.90", "H -1.78 -2.78 1.16", "H 2.52 -0.06 -0.82", "H -2.48 -1.24 -0.84", "Ta 1.79 7.04 -1.71", "Ta 0.79 -2.13 -3.26", "O 2.97 0.38 -2.62", "H -0.07 2.65 0.89", "Ta -1.68 0.54 -2.58", "H 2.40 1.99 -0.67", "Ta 0.28 3.57 -1.50", "O -3.40 -2.81 -1.70", "O 0.48 -3.72 -2.30", "O -2.60 -0.98 -3.23", "O 0.15 3.46 0.39", "O 2.22 2.61 -1.39", "O -1.47 4.04 -2.09", "O -0.83 0.90 -4.25", "O -2.94 1.90 -2.66", "H -3.96 -3.42 -1.22", "O 0.89 3.08 -3.34", "O 2.61 -2.42 -2.51", "O 1.07 5.26 -1.51", "O -0.34 -2.49 -4.72", "O 2.00 -1.25 -4.61", "O 3.32 6.49 -2.79", "Ta 3.95 -1.10 -3.53"]}, "run_times": ["the ground state of a slab in VASP, in PBEsol and then r²SCAN and then HSE06, with its answer to a field (122 atoms): 1,899 s on 16 vCPUs (AMD EPYC).", "a core hole of a slab in VASP, in PBEsol and then r²SCAN and then HSE06, 9 runs (122 atoms): 1,080 to 1,645 s each on 16 vCPUs (AMD EPYC, Intel Xeon)."]}